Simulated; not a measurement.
{"formula": "MnRuRhSn", "space_group": "F-43m", "property": "plasma frequency and Fermi velocity", "method": {"name": "r²SCAN", "program": "The DFT code and BoltzTraP2 26.3.1", "known_error": "In our tests on 28 metals, its plasma frequencies missed the measured ones by 13% in the median and were mostly too high, most of all in the magnets Fe and FeSn, at 1.7 and 2.6 times the measured."}, "notes": ["BoltzTraP2 interpolated the bands from 169 irreducible k-points. The sums over the Fermi surface are at 300 K, without spin–orbit coupling, averaged over magnetic domains. The plasma frequency is Drude's, unscreened. All electrons are taken to have one mean free path λ, which isn't calculated. Correlations that make electrons heavier are left out.", "These are the figures of the magnetic order that is given, and can change much with that order.", "The remaining notes are on the crystal's structure and ground state.", "r²SCAN can give a metal moments that are too large, or that the real one lacks, and can choose the wrong order."], "caution": "The crystal's structure or ground state is in some doubt; see the notes after the results.", "values": {"plasma_frequency_eV": 3.97, "rms_fermi_velocity_1e5_m_per_s": 4.2, "resistivity_times_mean_free_path_1e-16_ohm_m2": 13.9}, "structure": {"cell": {"a": 6.235}, "sites": [["Mn", "4a", 0, 0, 0], ["Ru", "4c", 0.25, 0.25, 0.25], ["Rh", "4d", 0.75, 0.75, 0.75], ["Sn", "4b", 0.5, 0.5, 0.5]], "relaxed_in": "r²SCAN", "starting_structure": "a calculated one from the Alexandria database"}, "ground_state": {"method": "r²SCAN", "program": "dft", "energy_above_hull_meV_per_atom": 11, "magnetic_order": "antiferromagnetic"}, "notes_on_the_results": {"notes": ["On their own k-mesh, these sums have 0.52 states per eV and atom at the Fermi level.", "The remaining notes are on the crystal's structure and ground state.", "In its magnetic order, a distortion shifts atoms by up to 0.01 Å, which is averaged out in the structure that is given."]}, "run_times": {"this_property": ["r²SCAN single point with band energies, 3 runs (8 atoms, 2,048 k-points, spin-polarised): from 29 s (bands at 88 k-points) to 44 s (bands at 320 k-points) on 16 vCPUs (AMD EPYC), summing to 1.7 min.", "BoltzTraP2, band interpolation and Boltzmann transport, 2 runs (8 atoms, 8 bands): 5 s (88 irreducible k-points) and 6 s (169 irreducible k-points) on 4 vCPUs (AMD EPYC).", "Together these used 28 vCPU-minutes."]}}